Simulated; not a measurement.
{"formula": "PbSeO3", "space_group": "P2_1/m", "property": "barrier to an ion's migration", "of": {"ion": "Pb", "charge": 2, "mechanism": "interstitial", "path": "the easiest that leads in all three directions"}, "method": {"name": "r²SCAN in a supercell, on paths from nudged elastic bands in the learned potential PET-MAD", "program": "The DFT code, with UPET 0.3.1 and ASE 3.30 for the paths", "known_error": "For insulators' own interstitials we have compared only four barriers with measurements, and plain r²SCAN was 0.2 to 0.4 eV too low for F in three fluorites, and 0.06 for Ag in AgBr; the highest of those barriers is about 1.0 eV."}, "notes": ["The barrier is the least energy, above the lowest form of one isolated interstitial, at which the hops that were found join into one network in three directions. The energy to make the interstitial, its binding to other defects, and zero-point motion are left out.", "The potential's own figures, the hops' lengths and the size corrections come from structures that the learned potential PET-MAD relaxed and DFT didn't. The potential was trained on r²SCAN, and has no notion of charge.", "Each energy has its own size correction, for the strain between the defect and its periodic copies, which the potential finds in a cell of 240 atoms. By a sum over point charges, the charge's interaction with its copies makes the barrier too high by about 0.5 eV divided by the static permittivity, which wasn't calculated.", "The search follows a limited number of forms and hops, and can miss a lower path.", "Fixed settings of the search for hops, unless a run says otherwise: BFGS relaxes the defect's forms to 0.015 eV/Å or for 150 steps, whichever comes first. Each hop is first relaxed halfway along, in up to 5 of the roomiest ways past the atoms in between. Only hops that may bear on a barrier, and a few more, get a band, by one of those ways. Another way gets one only if its middle lies below that band's top, so a lower way can be missed. A band starts with 5 to 9 images between its ends, and has springs of 1 eV/Å² and the improved tangent. FIRE moves it to 0.3 eV/Å or for 25 steps, and then, with its top image climbing and looser limits for the others, to 0.04 eV/Å or for 80 steps. A band that passes a resting place is split there. A top image that hasn't settled is then moved on its own, by BFGS. A hop is given up if its ends relax to other places, if over 0.12 eV/Å is left on its top image, or if an atom jumps over 2.2 Å between images. In a larger cell BFGS relaxes each form and saddle to 0.01 eV/Å or for 110 steps, with a saddle kept from moving along its unstable mode, or along its band if none is found. It counts as lost there if its fastest atom's distance to one of its 4 nearest neighbours changes by over 0.3 Å. Any band still running 120 minutes into the search is stopped, and so is any relaxation at 180 minutes.", "Fixed settings of the denser bands in PET-MAD: up to 12 hops that still have no saddle, and may decide the easiest path or the barrier that was asked for, get such bands from two starts, and keep the lower. Those have 7 to 35 images between their ends, whatever number the run has set, and springs of 5 eV/Å². FIRE moves them whole for up to 250 steps, and only then do their top images climb, by BFGS. They are given up 220 minutes into the search, and in this potential the search's other two limits on time are 180 minutes longer than usual.", "Fixed settings of DFT's correction of a hop: it takes up to 10 quasi-Newton steps, which start from the potential's force constants and move no atom over 0.2 Å. They end once the next is predicted to change the energy by under 0.02 eV, or 0.06 after the last that is allowed, and that change is added. A saddle whose first forces reach 0.15 eV/Å (rms) is also tested by a step off it, if any step is left.", "The values leave out spin–orbit coupling.", "The remaining notes are on the crystal's structure and ground state.", "The gap in r²SCAN is typically 20 to 30% too narrow, by our tests.", "With spin–orbit coupling a gap in r²SCAN is usually too narrow, so it needn't be nearer the real one than the gap without."], "structure": {"cell": {"a": 4.568, "b": 5.537, "c": 6.593, "beta": 106.62}, "sites": [["Pb", "2e", 0.1304, 0.25, 0.3019], ["Se", "2e", 0.4096, 0.25, 0.8393], ["O", "2e", 0.7917, 0.25, 0.8798], ["O", "4f", 0.2941, 0.0148, 0.6657]], "relaxed_in": "r²SCAN", "starting_structure": "a measured one from the Crystallography Open Database"}, "values": {"barrier_in_all_three_directions_eV": 1.24, "hops_calculated_in_DFT": [{"between": "two like interstitial sites", "length_Å": 3.39, "saddle_above_the_lowest_form_eV": 0.93}, {"between": "two like interstitial sites", "atoms_move_by_Å": [4.72, 2.74], "saddle_above_the_lowest_form_eV": 1.24}], "neighbours_of_the_ion_that_moves_farthest": {"at_the_limiting_saddle": "4 O at 2.31 to 2.54 Å, 1 more O at 3.00 Å and 4 Se at 3.05 to 3.46 Å", "nearest_other_atom_there": "Pb at 2.93 Å", "nearest_O_there_had_they_not_moved": "1.56 to 2.69 Å", "nearest_O_when_it_is_on_its_lattice_site": "5 at 2.49 to 2.77 Å"}, "size_correction_in_the_barrier_eV": 0.17, "by_the_learned_potential_alone": {"barrier_in_all_three_directions_eV": 1.16, "energies_along_the_limiting_hop_without_size_correction_eV": [0.0, 0.19, 0.47, 0.74, 0.99, 0.93, 0.99, 0.99, 0.84, 0.58, 0.01], "limiting_hop_bows_by_Å": 1.5}}, "ground_state": {"method": "r²SCAN", "program": "dft", "energy_above_hull_meV_per_atom": 0, "magnetic_order": "none"}, "notes_on_the_results": {"notes": ["The supercell has 60 atoms and repeats every 10.6 Å, with the crystal's lattice held. The interstitial is made by adding Pb²⁺, against a uniform background charge, so no polaron goes with it.", "As the potential relaxes it, without DFT, the interstitial is at (0.25, 0.70, 0.44), with 6 O at 2.37 to 2.76 Å, 1 more O at 2.97 Å, 2 Se at 3.11 to 3.14 Å and 4 Pb at 3.17 to 3.41 Å.", "The path also needs 1 other kind of hop, with a lower saddle, which this calculation left to the potential. As the potential relaxes it, the interstitial has equivalent places 0.5 Å apart, which the search counts as one. No saddle was sought for the step between them, so if the path needs that step, the barrier may be higher.", "In the potential, and before any correction for the cell's size, the limiting hop has a resting place on the way, 0.06 eV below the saddle.", "On the potential's interstitial and saddle, r²SCAN found forces of 0.20 eV/Å (rms). Relaxing them in r²SCAN moved atoms by up to 0.12 Å. That took 1 step for the interstitial and 1 step for the saddle.", "Of 14 candidate hops, the potential has a finished band for 12. With no correction for the cell's size, it has the limiting hop's top at 0.99 eV. The lowest hops that this calculation left to the potential are one of 3.15 Å, with its top at 0.79 eV; one in which 2 atoms move together, by 3.18 and 2.66 Å, at 0.86 eV; one in which 2 atoms move together, by 2.88 and 2.74 Å, at 1.31 eV. Those with no finished band include one of 4.57 Å along a, whose roughly relaxed middle lies at 1.80 eV.", "The easiest path, which crosses the crystal along b, takes 0.79 eV without a size correction, by a calculation that rests partly on structures which only the potential relaxed.", "In the supercell the potential has 0.79 eV for the saddle that limits its own easiest path, and on the same structures, with no atom moved, a second potential, PET-OMat, has 0.68 eV."]}, "run_times": {"this_property": ["The learned potential PET-MAD, relaxations and nudged elastic bands for an interstitial's hops, then single points of the smaller cell in PET-OMat (61 atoms, at least 12 paths, minima and saddles relaxed again with 241 atoms): 1.9 h on 16 vCPUs (AMD EPYC).", "The learned potential PET-MAD, finite-difference Hessian to precondition DFT's steps, 3 runs (61 atoms): 38 to 43 s each on 4 vCPUs (AMD EPYC), summing to 2.1 min.", "r²SCAN single point, 8 runs (61 atoms, 1 k-point, charged cell): 9 to 11 s each on 4 vCPUs (AMD EPYC), summing to 83 s.", "Together these used 31 vCPU-hours."]}}